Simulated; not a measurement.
{"fragment": "Al(N(CH3)2)2", "formula": "AlC4H12N2", "face": "CoAl(110)", "about": "Part of a network of reactions for the thermal atomic layer deposition of CoAl on itself. The slab was cut from the crystal at rev-vdW-DF2's lattice (a = 2.839 Å), and is 6.2 Å thick, with its lowest 50% of atoms held and Al and Co outermost. It's the face that NiAl and RhAl have lowest in rev-vdW-DF2, and its surface energy is 5% above that of CoAl's own lowest, (210), at the middle of the film's range of chemical potentials. In rev-vdW-DF2's tests of this slab with Cl, CO and an adatom, a finer k-mesh than the energies' moved an energy of adsorption by up to 0.02 eV (0.8%), a wider cell (where the site was the same) by 0.006 eV (0.3%), and more held layers by 0.04 eV (1.9%), where the percentages are of those energies' mean size. The clean slab has no moment in rev-vdW-DF2, but r²SCAN+rVV10 has a magnetic state that is 41 meV an atom lower, which isn't used.", "method": "Plane-wave PAW DFT. rev-vdW-DF2 made the structures and vibrations, from starts that learned potentials proposed, and r²SCAN+rVV10, optB88-vdW and RPBE are single points on those structures. optB88-vdW is close kin to rev-vdW-DF2, so their agreement shows little, and RPBE has no dispersion, so it binds large fragments too weakly. A star marks what is adsorbed. Each fragment is alone in its cell on a clean face, where a film that grows is crowded and rough. Energies are electronic, with no zero-point energy unless they say so. The slab is Al32Co32, with its lowest 32 atoms held, in a cell of 0.91 nm² by 25 Å, with a dipole correction. Its k-mesh is 2×2 shifted for structures and 3×3 shifted for energies, which are extrapolated from a Gaussian smearing of 0.2 eV. Each energy had a search for lower electronic states. rev-vdW-DF2's also tested for a magnet, and the other methods have spin only where it found one. Free molecules and solids were relaxed in rev-vdW-DF2 too, in cells and meshes of their own, and each method has one cutoff for them and the slab. Atoms count as bonded within 1.22 times the sum of their covalent radii plus 0.1 Å, and hollows of different stacking aren't told apart. Wavenumbers are with the slab held still, so by the reduced mass the stretch of a bond to one of its atoms is too low, by up to about half where that atom is much the lighter.", "search": "The learned potential PET-MAD relaxed 112 starts, which were made by docking it at random sites. It then tried 96 changes to the lowest. Another learned potential relaxed 144 more starts. DFT relaxed 5 of the proposed structures.", "known_errors": ["Against 9 binding energies of H, O and small molecules on Ru, Rh and Ir, derived from measurements, the mean absolute error was 0.33 eV (29% of the mean size) in rev-vdW-DF2, 0.49 (43%) in r²SCAN+rVV10, 0.33 (29%) in optB88-vdW and 0.29 (25%) in RPBE. In rev-vdW-DF2, all of them were too strong. RPBE's error is mostly that of NH₃ and two alkanes, which it binds too weakly or not at all. In rev-vdW-DF2, 7 differences between them of over 0.2 eV (0.61 on average) were 25% off, and 100% had the right sign. So rev-vdW-DF2 missed our pass mark (0.2 eV and 25%, with differences under 50% off and 85% right in sign). Trends between faces are barely tested. No measured case had a halogen, a precursor or a large ligand, or was on Mo or a compound.", "In all 26 whole reactions that were checked against tabulated enthalpies (of metal halides, carbonyls and RuO₄), all four methods put the way from the gaseous precursor to the film too far uphill, by a mean 1.6 to 1.9 eV a molecule (47% to 57% of the mean size). Their spread doesn't show this error, and how it's shared among the steps is unknown.", "A random 75 early fragments were searched again, about three times as hard and from another seed. In rev-vdW-DF2 that found a state over 0.1 eV lower (3% of a mean formation energy) in 6 of them, by at most 0.8 eV. The larger ones among them had had about 50 to 65 starts on PET-MAD, where later ones have 112."], "formation_energy_eV": {"reaction": "Al(solid) + 4 CH4(g) + 2 NH3(g) → Al(N(CH3)2)2* + 5 H2(g)", "rev-vdW-DF2": 1.13, "r²SCAN+rVV10": 1.58, "optB88-vdW": 0.85, "RPBE": 3.34, "range": "2.49 eV, 144% of their mean size (0.73 eV without RPBE)", "signs": "agree"}, "in_rev-vdW-DF2": {"bonded": "Al to 2 Al and 2 Co; N to 1 Al (×2)", "bonds_to_the_slab_Å": {"Al1–Co(s)": [2.4, 2.4], "Al1–Al(s)": [2.61, 2.61], "N6–Al(s)": [2.25], "N15–Al(s)": [2.25]}, "own_bonds_Å": {"Al1–N6": 1.9, "C2–N6": 1.47, "N6–C7": 1.47, "Al1–N15": 1.9, "C11–N15": 1.47, "N15–C16": 1.47}, "bader_charge_e": 0.24, "bader_charges_e": {"Al1": 2.0, "C2": 0.31, "N6": -1.47, "C7": 0.31, "C11": 0.31, "N15": -1.47, "C16": 0.31}, "work_function_eV": {"clean": 5.0, "with_it": 3.8}, "d_band_centre_of_the_bonded_atoms_when_clean_eV": -0.72, "largest_move_of_a_slab_atom_Å": 0.29, "wavenumbers_cm-1": "62 78 87 89 112 134 160 179 186 228 232 247 253 260 275 321 374 389 399 514 594 903 904 1024 1025 1074 1075 1105 1105 1127 1129 1210 1213 1379 1379 1403 1406 1418 1418 1432 1433 1434 1436 1447 1449 2875 2876 2878 2883 2927 2929 2933 2934 2973 2973 2974 2975", "poses_and_their_eV_above_it_on_the_structures_mesh": [["Al to 2 Al and 2 Co; N to 1 Al (×2)", 0.0], ["Al to 2 Al and 2 Co; N to 1 Al", 0.02], ["Al to 2 Al and 2 Co; N to 1 Co", 0.08]], "structure_Å": "Al1 0.00 0.00 1.76; C2 -2.55 0.33 3.16; H3 -3.48 0.92 3.06; H4 -2.72 -0.66 2.72; H5 -2.33 0.20 4.24; N6 -1.43 1.01 2.48; C7 -1.15 2.29 3.16; H8 -0.95 2.13 4.24; H9 -0.27 2.78 2.71; H10 -2.01 2.98 3.06; C11 1.15 -2.29 3.16; H12 0.27 -2.78 2.71; H13 2.01 -2.98 3.06; H14 0.95 -2.14 4.23; N15 1.43 -1.01 2.48; C16 2.55 -0.34 3.16; H17 3.48 -0.93 3.06; H18 2.33 -0.20 4.24; H19 2.72 0.65 2.71; Al(s) -1.74 1.23 0.26; Al(s) 1.74 -1.23 0.26; Co(s) 0.80 1.13 -0.21; Co(s) -0.80 -1.13 -0.21"}, "run_times": ["a search for a fragment's poses with the learned potential PET-MAD (83 atoms): 831 s on 16 vCPUs (AMD EPYC).", "relaxations with a learned potential, and not DFT (83 atoms): 39 s on one shared H100.", "rev-vdW-DF2 relaxation of a slab, 6 runs (64 to 83 atoms): 17 to 230 s each on 16 vCPUs (AMD EPYC).", "rev-vdW-DF2 single point on a slab, with a search for lower electronic states, 4 runs (64 to 83 atoms): 11 to 583 s each on 16 vCPUs (AMD EPYC, Intel Xeon).", "r²SCAN+rVV10 single point on a slab, with a search for lower electronic states, 2 runs (64 to 83 atoms): 66 to 185 s each on 16 vCPUs (AMD EPYC, Intel Xeon).", "optB88-vdW single point on a slab, with a search for lower electronic states, 2 runs (64 to 83 atoms): 23 to 49 s each on 16 vCPUs (AMD EPYC).", "RPBE single point on a slab, with a search for lower electronic states, 2 runs (64 to 83 atoms): 18 to 36 s each on 16 vCPUs (AMD EPYC).", "rev-vdW-DF2 force constants of an adsorbate by finite differences in the DFT code, 4 runs (83 atoms): 263 to 455 s each on 16 vCPUs (AMD EPYC)."]}